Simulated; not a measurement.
{"formula": "CdCrO4", "space_group": "Cmcm", "property": "Seebeck coefficient against doping and temperature", "of": {"carriers": "electrons"}, "method": {"name": "Boltzmann equation at a constant relaxation time, on r²SCAN's bands with spin–orbit coupling", "program": "The DFT code and BoltzTraP2 26.3.1", "known_error": "In our only tests with gaps over 1 eV in r²SCAN, on three oxides and TiCoSb, whose gaps reach 2.2 eV, it fell short of all 14 measured coefficients, typically by a third."}, "notes": ["BoltzTraP2 interpolated the bands from 109 k-points that symmetry leaves distinct, and misses further points near the edges by about 2 meV.", "Each mass is that of one parabolic band with as many electrons and the same conductivity or Seebeck coefficient.", "The values without an axis are for grains of all orientations side by side.", "While one sign of carrier conducts, the coefficient depends on how the relaxation time changes with energy, and not on its length. The second set of values has scattering in proportion to the density of states, which in doped crystals missed measurements by more, nearly always falling short, and sometimes had the wrong sign.", "Doping only moves the Fermi level in the static crystal's bands, which is crude at 10²¹ per cm³. Phonon drag and polarons are left out, and whether the crystal can be so doped or so heated isn't calculated.", "The remaining notes are on the crystal's structure and ground state.", "The gap in r²SCAN is typically 20 to 30% too narrow, by our tests."], "caution": "Some of these results are doubtful; see the notes after them.", "structure": {"cell": {"a": 5.678, "b": 8.697, "c": 6.963}, "sites": [["Cd", "4a", 0, 0, 0], ["Cr", "4c", 0, 0.361, 0.25], ["O", "8f", 0, 0.2555, 0.0596], ["O", "8g", 0.2424, 0.4709, 0.25]], "relaxed_in": "r²SCAN", "starting_structure": "a calculated one from the Materials Project"}, "values": {"net_doping_per_cm3": [1e+18, 1e+19, 1e+20, 1e+21], "seebeck_coefficient_microvolt_per_K": {"300 K": [-654, -456, -263, -110], "600 K": [-762, -564, -367, -185], "900 K": [-816, -617, -419, -227]}, "seebeck_coefficient_with_scattering_by_density_of_states_microvolt_per_K": {"300 K": [-596, -398, -205, -40], "600 K": [-684, -486, -289, -104], "900 K": [-742, -544, -346, -155]}, "seebeck_coefficient_by_axis_microvolt_per_K": {"a": {"300 K": [-719, -521, -326, -164], "600 K": [-821, -623, -425, -230], "900 K": [-852, -654, -455, -257]}, "b": {"300 K": [-643, -445, -251, -85], "600 K": [-734, -536, -339, -154], "900 K": [-790, -592, -394, -202]}, "c": {"300 K": [-648, -450, -257, -112], "600 K": [-763, -565, -369, -189], "900 K": [-817, -619, -421, -228]}}, "conductivity_over_relaxation_time_1e18_per_ohm_m_s": {"300 K": [0.011, 0.11, 1.1, 9.4], "600 K": [0.0084, 0.084, 0.83, 7.4], "900 K": [0.0062, 0.062, 0.61, 5.6]}, "conductivity_over_relaxation_time_by_axis_1e18_per_ohm_m_s": {"a": {"300 K": [0.0037, 0.037, 0.39, 5.3], "600 K": [0.0049, 0.049, 0.5, 5.3], "900 K": [0.0045, 0.045, 0.45, 4.5]}, "b": {"300 K": [0.017, 0.16, 1.6, 13], "600 K": [0.011, 0.11, 1.1, 8.6], "900 K": [0.007, 0.07, 0.69, 6.0]}, "c": {"300 K": [0.012, 0.12, 1.2, 10], "600 K": [0.0094, 0.094, 0.93, 8.3], "900 K": [0.007, 0.07, 0.69, 6.4]}}, "fermi_level_above_the_conduction_band_bottom_eV": {"300 K": [-0.13, -0.07, -0.01, 0.09], "600 K": [-0.33, -0.21, -0.09, 0.04], "900 K": [-0.56, -0.39, -0.21, -0.02]}, "conductivity_mass_in_electron_masses": {"300 K": [2.6, 2.6, 2.6, 3.0], "600 K": [3.4, 3.4, 3.4, 3.8], "900 K": [4.6, 4.6, 4.6, 5.0]}, "seebeck_mass_in_electron_masses": {"300 K": [3.5, 3.5, 3.5, 4.0], "600 K": [4.0, 4.0, 4.0, 4.2], "900 K": [4.0, 4.0, 4.0, 4.0]}, "highest_power_factor_over_relaxation_time_1e10_W_per_m_K2_s": {"300 K": 11, "600 K": 25, "900 K": 29}, "doping_at_that_power_factor_per_cm3": {"300 K": 1e+21, "600 K": 1e+21, "900 K": 1e+21}, "seebeck_coefficient_at_that_power_factor_microvolt_per_K": {"300 K": -110, "600 K": -185, "900 K": -227}, "gap_of_these_bands_eV": 2.45}, "ground_state": {"method": "r²SCAN", "program": "dft", "energy_above_hull_meV_per_atom": 0, "magnetic_order": "none"}, "notes_on_the_results": {"notes": ["The bands have a gap of 2.45 eV, against a gap of 2.45 eV without spin–orbit coupling.", "Within 0.3 eV of their bottom, the conduction bands have minima at the zone-boundary point k = (0, 1, 0) (one valley), at Γ (one valley, 0.11 eV higher), at a point near k = (0.01, 0.7, 0) (2 valleys, 0.15 eV higher) and at a point near k = (0.62, 0, 0.5) (2 valleys, 0.20 eV higher). Here k is in the reciprocal axes of the conventional cell. Valleys with a barrier of under 15 meV between them count as one.", "The highest power factor is sought among the dopings of 10¹⁷ to 10²¹ per cm³ that give the coefficient the carriers' own sign, and leave the Fermi level within 0.5 eV of the gap. At 300, 600 and 900 K it is still rising at one of those limits."]}, "run_times": {"this_property": ["r²SCAN+SOC single point with band energies, 2 runs (12 atoms, 48 k-points): 13 s (bands at 52 k-points) and 16 s (bands at 85 k-points) on 16 vCPUs (AMD EPYC).", "BoltzTraP2, band interpolation and Boltzmann transport (12 atoms, 10 bands, 109 irreducible k-points): 5 s on 4 vCPUs (Intel Xeon).", "BoltzTraP2, band interpolation and search for valleys (12 atoms, 10 bands, 109 irreducible k-points): 2 s on 4 vCPUs (Intel Xeon).", "Together these used 8.2 vCPU-minutes."]}}